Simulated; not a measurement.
{"formula": "CsAuS", "space_group": "Cmcm", "property": "Seebeck coefficient against doping and temperature", "of": {"carriers": "holes"}, "method": {"name": "Boltzmann equation at a constant relaxation time, on HSE06's bands with spin–orbit coupling, as our own script fitted them to its levels and r²SCAN's", "program": "The DFT code and BoltzTraP2 26.3.1", "known_error": "In our only tests with gaps over 1 eV in r²SCAN, on three oxides and TiCoSb, whose gaps reach 2.2 eV, it fell short of all 14 measured coefficients, typically by a third."}, "notes": ["BoltzTraP2 interpolated the bands from 216 k-points that symmetry leaves distinct, and misses further points near the edges by about 1 meV.", "Each mass is that of one parabolic band with as many holes and the same conductivity or Seebeck coefficient.", "The values without an axis are for grains of all orientations side by side.", "While one sign of carrier conducts, the coefficient depends on how the relaxation time changes with energy, and not on its length. The second set of values has scattering in proportion to the density of states, which in doped crystals missed measurements by more, nearly always falling short, and sometimes had the wrong sign.", "The highest power factor is sought among the dopings of 10¹⁷ to 10²¹ per cm³ that give the coefficient the carriers' own sign, and leave the Fermi level within 0.5 eV of the gap.", "Doping only moves the Fermi level in the static crystal's bands, which is crude at 10²¹ per cm³. Phonon drag and polarons are left out, and whether the crystal can be so doped or so heated isn't calculated.", "The remaining notes are on the crystal's structure and ground state.", "The gap in r²SCAN+rVV10 is typically 20 to 30% too narrow, by our tests.", "With spin–orbit coupling a gap in r²SCAN+rVV10 is usually too narrow, so it needn't be nearer the real one than the gap without."], "caution": "The crystal's structure or ground state is in some doubt; see the notes after the results.", "values": {"net_doping_per_cm3": [1e+18, 1e+19, 1e+20, 1e+21], "seebeck_coefficient_microvolt_per_K": {"300 K": [528, 332, 154, 56], "600 K": [636, 439, 249, 104], "900 K": [703, 505, 311, 142]}, "seebeck_coefficient_with_scattering_by_density_of_states_microvolt_per_K": {"300 K": [464, 270, 98, 0], "600 K": [559, 362, 173, 38], "900 K": [624, 427, 234, 87]}, "seebeck_coefficient_by_axis_microvolt_per_K": {"a": {"300 K": [522, 326, 147, 38], "600 K": [616, 418, 227, 66], "900 K": [666, 468, 272, 91]}, "b": {"300 K": [519, 323, 142, 23], "600 K": [606, 408, 216, 49], "900 K": [652, 454, 258, 71]}, "c": {"300 K": [532, 336, 160, 65], "600 K": [649, 452, 263, 121], "900 K": [721, 523, 329, 160]}}, "conductivity_over_relaxation_time_1e18_per_ohm_m_s": {"300 K": [0.026, 0.26, 2.4, 17], "600 K": [0.021, 0.21, 2.1, 16], "900 K": [0.018, 0.18, 1.7, 14]}, "conductivity_over_relaxation_time_by_axis_1e18_per_ohm_m_s": {"a": {"300 K": [0.026, 0.25, 2.3, 13], "600 K": [0.019, 0.19, 1.8, 11], "900 K": [0.014, 0.14, 1.3, 8.9]}, "b": {"300 K": [0.0064, 0.063, 0.57, 2.7], "600 K": [0.0046, 0.045, 0.42, 2.2], "900 K": [0.0031, 0.031, 0.29, 1.8]}, "c": {"300 K": [0.046, 0.46, 4.4, 35], "600 K": [0.041, 0.41, 4.0, 34], "900 K": [0.036, 0.36, 3.6, 32]}}, "fermi_level_below_the_valence_band_top_eV": {"300 K": [-0.09, -0.03, 0.05, 0.2], "600 K": [-0.25, -0.13, 0.0, 0.18], "900 K": [-0.44, -0.26, -0.08, 0.15]}, "conductivity_mass_in_electron_masses": {"300 K": [1.1, 1.1, 1.2, 1.6], "600 K": [1.3, 1.3, 1.4, 1.8], "900 K": [1.6, 1.6, 1.6, 2.0]}, "seebeck_mass_in_electron_masses": {"300 K": [1.3, 1.3, 1.4, 1.9], "600 K": [1.5, 1.5, 1.6, 1.9], "900 K": [1.7, 1.7, 1.7, 1.9]}, "highest_power_factor_over_relaxation_time_1e10_W_per_m_K2_s": {"300 K": 5.9, "600 K": 18, "900 K": 29}, "doping_at_that_power_factor_per_cm3": {"300 K": 2e+20, "600 K": 6e+20, "900 K": 9e+20}, "seebeck_coefficient_at_that_power_factor_microvolt_per_K": {"300 K": 128, "600 K": 127, "900 K": 152}, "gap_of_these_bands_eV": 2.58}, "structure": {"cell": {"a": 6.92, "b": 8.431, "c": 6.633}, "sites": [["Cs", "4c", 0, 0.377, 0.25], ["Au", "4a", 0, 0, 0], ["S", "4c", 0, 0.8076, 0.25]], "relaxed_in": "r²SCAN+rVV10", "starting_structure": "a calculated one from the Materials Project"}, "ground_state": {"method": "r²SCAN+rVV10", "program": "dft", "energy_above_hull_meV_per_atom": 0, "magnetic_order": "none"}, "notes_on_the_results": {"notes": ["The bands are r²SCAN's, corrected by a fit to HSE06's own levels at 53 k-points. Near the edges the fit misses a point that is left out of it by about 1 meV, on average.", "The bands have a gap of 2.58 eV, against a gap of 2.02 eV in r²SCAN with spin–orbit coupling.", "Within 0.3 eV of their top, the valence bands have maxima at the zone-boundary point k = (0, 1, 0) (one valley). Here k is in the reciprocal axes of the conventional cell. Valleys with a barrier of under 15 meV between them count as one.", "The remaining notes are on the crystal's structure and ground state.", "Learned potentials relaxed some other structures of this formula and put them higher, and DFT didn't calculate them, so one may still be lower."]}, "run_times": {"this_property": ["r²SCAN single point, 2 runs (6 atoms): 5 s (60 k-points) and 6 s (192 k-points) on 4 vCPUs (AMD EPYC).", "r²SCAN single point with band energies, 4 runs (6 atoms, 60 k-points): from 6 s (bands at 8 k-points) to 8 s (bands at 76 k-points) on 4 vCPUs (AMD EPYC), summing to 28 s.", "r²SCAN+SOC single point with band energies, 3 runs (6 atoms, 60 k-points): from 9 s (bands at 42 k-points) to 31 s (bands at 139 k-points) on 16 vCPUs (Intel Xeon), summing to 61 s.", "r²SCAN+SOC single point with band energies, 2 runs (6 atoms, 60 k-points): 15 s (bands at 4 k-points) and 18 s (bands at 12 k-points) on 4 vCPUs (Intel Xeon).", "Gaussian-process model of a hybrid's correction to the bands, 3 runs: 1 s each on 4 vCPUs (AMD EPYC), summing to 3 s.", "HSE06+SOC single point with band energies, 2 runs (6 atoms, 32 k-points, light settings): 51 s (bands at 18 k-points) and 2.0 min (bands at 23 k-points) on 16 vCPUs.", "BoltzTraP2, band interpolation and Boltzmann transport (6 atoms, 5 bands, 216 irreducible k-points): 3 s on 4 vCPUs (AMD EPYC).", "BoltzTraP2, band interpolation and search for valleys (6 atoms, 5 bands, 216 irreducible k-points): 2 s on 4 vCPUs (AMD EPYC).", "Together these used 67 vCPU-minutes."]}}